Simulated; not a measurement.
{"formula": "Ag(AsF6)2", "space_group": "P-1", "property": "band gap and magnetic moments under pressure", "method": {"name": "r²SCAN+rVV10, from cells of slightly less and more volume with the shape and atoms relaxed, at 0 K", "program": "dft", "known_error": "In our tests of r²SCAN on nine mostly stiff crystals without moments, the gap's dE/d ln V was on average 1.0 eV from the measured one and its dE/dP 7 meV per GPa, though a soft crystal's error per GPa can be many times that, and those tests say nothing of a magnet's slopes."}, "notes": ["Its molecules, chains or layers are only weakly bound to one another, so the modulus, and any slope per GPa, is rough.", "The remaining notes are on the crystal's structure and ground state.", "Without a U, the gap in r²SCAN+rVV10 of a compound with moments on an open d shell can be several times too narrow.", "r²SCAN+rVV10 can choose the wrong magnetic order, or give one to a crystal that really has none."], "caution": "Some of these results are doubtful; see the notes after them.", "structure": {"cell": {"a": 4.98, "b": 5.142, "c": 8.286, "alpha": 75.84, "beta": 88.8, "gamma": 67.5}, "sites": [["Ag", "1a", 0, 0, 0], ["As", "2i", 0.2451, 0.5225, 0.7332], ["F", "2i", 0.1174, 0.271, 0.2671], ["F", "2i", 0.1862, 0.2899, 0.6383], ["F", "2i", 0.2154, 0.2889, 0.9359], ["F", "2i", 0.2946, 0.7476, 0.5606], ["F", "2i", 0.3119, 0.7319, 0.8654], ["F", "2i", 0.3842, 0.688, 0.2285]], "relaxed_in": "r²SCAN+rVV10", "starting_structure": "a guess, made by putting other elements into another crystal's structure, and relaxing or resizing it with learned potentials"}, "values": {"gap_slope_with_pressure_meV_per_GPa": -38.8, "gap_slope_with_log_volume_eV": 0.89, "least_direct_gap_slope_with_log_volume_eV": 0.94, "log_moment_slope_with_log_volume": 0.02, "hydrostatic_bulk_modulus_GPa": 23.0}, "ground_state": {"method": "r²SCAN+rVV10", "program": "dft", "energy_above_hull_meV_per_atom": 0, "band_gap_eV": 1.13, "magnetic_order": "ferromagnetic", "kind_of_order_is_decided_in_this_method": false}, "notes_on_the_results": {"notes": ["With 2% less and more volume (steps of 0.02 in ln V), and the shape and atoms relaxed, in the same magnetic order, the pressure changes by +0.50 and −0.42 GPa, which is a bulk modulus of 23.0 GPa. Each 1% of volume changes a by 0.51%, b by 0.27% and c by 0.27%, and the angles too.", "The r²SCAN+rVV10 gap changes by −17 meV when squeezed and by +18 meV when stretched, so dE/d ln V is 0.89 eV and dE/dP is −38.8 meV per GPa.", "The least direct gap changes by −18 meV when squeezed and by +19 meV when stretched, so its dE/d ln V is 0.94 eV and its dE/dP is −40.7 meV per GPa.", "The integral of the spin density's size, which is 0.07 μB per atom, changes by −0.04% when squeezed and by +0.05% when stretched, so d ln m/d ln V is 0.02. The net moment doesn't change.", "A slope of under 1 eV in the volume is within the method's error, so even its sign is unsure.", "The remaining notes are on the crystal's structure and ground state.", "The magnetic order is undecided, since the lowest states are too close to rank with confidence."]}, "run_times": {"this_property": ["r²SCAN+rVV10 relaxation in a fixed cell, 11 runs (15 atoms, 216 k-points, spin-polarised): from 25 s (1 step) to 93 s (7 steps) on 16 vCPUs (AMD EPYC), summing to 10 min.", "r²SCAN+rVV10 single point with band energies, 3 runs (15 atoms, 216 k-points, spin-polarised): from 20 s to 31 s (both of those: bands at 90 k-points) on 16 vCPUs (AMD EPYC), summing to 77 s.", "Together these used 3.0 vCPU-hours."]}}